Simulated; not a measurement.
{"property": "capture of carriers at a defect's level", "host": "α-Al₂O₃", "formula": "Al2O3", "space_group": "R-3c", "defect": "Pb on a site of Al", "symbol": "Pb_Al", "level": "(+1/0)", "series": ["Capture at the levels of Pb_Al in α-Al₂O₃", "Capture at the (+1/0) level of Pb_Al in α-Al₂O₃, alone and with a neighbouring defect", "Capture at the (+1/0) level of defects on a site of Al in α-Al₂O₃", "Capture at the (+1/0) level of Pb on a cation's site, in several hosts"], "method": "Every value is calculated by DFT, and not measured, in our plane-wave PAW DFT code. Each is under its method's name: the screened hybrid HSE06; DD-r²SCAN, which is r²SCAN with a share of 1/ε∞ = 0.322 of unscreened exact exchange; the middle-range hybrid HISS; or plain r²SCAN, whose gap is too narrow. The cell has 190 sites, on r²SCAN's lattice, with one mean-value k-point and smooth cutoffs centred on 510 eV (HSE06 and HISS) and 540 eV (DD-r²SCAN and r²SCAN). Each charge's start came from a search of many sites, shapes and spins in r²SCAN and HSE06. HSE06 relaxed those starts. To find two states that a downhill path joins, one charge's structure is then given the other charge and relaxed. Each method relaxed both states at those spins, and followed each along the line through the minima, with closed shells kept unpolarised. Lower electronic states were searched for at both minima's structures, and not at the other points. The points take a looser SCF tolerance than the default, which moved a test's energy by under 0.2 meV. Where the carrier leaves its orbital on the defect, the difference of the two curves is extended as a straight line. Levels have Kumagai and Oba's correction (Phys. Rev. B 89, 195205), and count from that method's own band edges. The ions beyond the cell are added, as a second vibration that a point charge displaces, to the relaxation energies, Huang–Rhys factors, light, barriers and cross-sections. Cross-sections follow Alkauskas, Yan and Van de Walle (Phys. Rev. B 90, 075202), on each method's anharmonic curves. All take HSE06's electron–phonon coupling with the bands within 26 meV of the edge, uncorrected for the cell's charge, and a point charge's Sommerfeld factor at HSE06's harmonic mean mass. That analysis is by our own code. There is no spin–orbit coupling, dispersion term, vibrational entropy or narrowing of the gap by vibrations.", "lab_check": {"result": "This kind missed most of the marks that were set before it was compared with measurements. Only its levels passed. The figures are HSE06's, mostly for Si, Ge and GaN, and no gate oxide or silicon nitride was checked.", "levels": "Passed in HSE06 and DD-r²SCAN, and missed in the other two. 55 of 57 were found, and missed by 0.13 eV on average (10% of the gap), and by up to 0.67. DD-r²SCAN's missed by 0.13, HISS's by 0.18 and r²SCAN's by 0.28. Differences within a host missed by 0.14 eV, which is 90% of their mean size, though those over 0.2 eV had the right sign in 93% of pairs. The only three in oxides (Ga₂O₃ and ZnO) were all about 0.4 eV too shallow (34 to 71% of their depth). HSE06's gaps of GaN and AlN are 8% too narrow, and the other hybrids' 5 to 16% too wide. Oxides' gaps may be further off.", "relaxation_energies": "Missed. 20 were too large by 0.17 eV on average (53% of the measured mean), as an offset and not a factor, and the other hybrids' were larger still. In GaN about 0.07 eV of that comes from how the measured ones are defined. Changes within a host were good to 28%, and those over 0.1 eV had the right sign in 96% of pairs. Ten phonon energies were 37% too low, largely as they leave out the ions beyond the cell.", "light": "Missed. All 16 energies were too low, by 0.45 eV on average (17%; DD-r²SCAN's missed by 12% and HISS's by 11%) and by up to 1.3 in ZnO, though changes over 0.2 eV within a host all had the right sign. Ten widths in GaN were within 11% on average, but their order was unreliable.", "cross_sections": "Missed badly. 30 of 44 got a value. The 16 that release under three times their relaxation energy were off by a median factor of 10, and by up to 10⁵. The other 14 were off by a median factor of about 6,000, and by up to 10¹⁰ or more, nearly all too low, as were all 7 at attractive centres.", "barriers": "Missed. The cross-sections' own had a value for only 11, which missed by 0.02 eV on average, or as much as their size. Of the 16 classical barriers on the curves, 8 were under 0.1 eV, and the rest were 0.12 to 2.3 eV. So a high barrier or a small cross-section here doesn't show that the real capture is slow."}, "known_error": "A random sample, of 69 levels of 25 defects, was repeated in HSE06 in a cell about twice as large, at one k-point. In gaps over 2 eV the levels moved by 0.3% of the gap on average, the relaxation energies by 1.5% of their mean and the barriers by 5% of theirs. In narrower gaps those were 1.3%, 7% and 27%, the last mostly in a few cases. Cross-sections typically moved under twofold, but at worst by over 10⁵ (in Ge). By the later, fuller set of those repeats, about one in nine distances between the minima, and one in seven Huang–Rhys factors, moved by 10% or more. Searching 26 crossings in all coordinates changed their barriers by about 20% of their mean, and lowered 5 by over 0.1 eV. In a small cell, VASP's HSE06 repeated 172 sums of the two relaxation energies to 0.3% of their mean in the wider gaps, and to 0.5% in the narrower. In one more it ended in another electronic state, and was 55% higher. A barrier that rests on an extended curve is rough. Searching 47 defects again, with three times the random moves, found a state that was over 0.1 eV lower at 5 of their 154 stable charges (3%), all in oxides.", "definitions": "Q is the mass-weighted distance along the straight line from the higher charge's minimum (x = 0) to the lower's (x = 1). A charge's relaxation energy is its energy at the other's structure above its own minimum. Its phonon energy is from the cell's curvature along Q about that minimum, and its Huang–Rhys factor counts the phonons in its relaxation. A barrier on the curves is the least classical energy at which the two states meet, with the carrier at its band's edge. Tunnelling or a crossing off the line can make a real activation energy far lower, and a repulsive centre's field adds to it. Marcus's is (released − λ)²/4λ, for the mean relaxation energy λ, where the two are within twofold. A capture is inverted if it releases more than the final charge's relaxation energy. Light's energies are vertical ones, between the level and that band's edge. They're given where they lie in the gap and both charges keep the carrier on the defect, and don't show that it glows. A width is at half height, for a Gaussian. It takes one vibration along the line for all those in the cell, and so is narrower than they would give wherever soft and stiff ones both take part. A cross-section is for direct capture by many phonons alone, into one final structure, and is the coefficient over √(3kT/m), with the density-of-states mass. It leaves out capture through excited or hydrogen-like states, other vibrations, Auger capture and light, so a real one can be far larger. The carrier is taken to be in its band, though many oxides trap holes by themselves. A host's atom between the sites, with an empty site beside it, has sometimes just swung aside by about 1 Å, with its bonds whole. A small v is a vacancy.", "band_gap_eV": {"HSE06": 8.11, "DD-r²SCAN": 10.15, "HISS": 9.45, "r²SCAN": 7.15}, "level_above_valence_band_eV": {"HSE06": 4.16, "DD-r²SCAN": 5.23, "HISS": 4.88, "r²SCAN": 3.29}, "distance_between_the_minima_u½Å": {"HSE06": 2.87, "DD-r²SCAN": 2.91, "HISS": 2.91, "r²SCAN": 2.84}, "longest_move_of_an_atom_Å": {"HSE06": 0.17, "DD-r²SCAN": 0.17, "HISS": 0.17, "r²SCAN": 0.17}, "part_of_each_relaxation_energy_from_ions_beyond_the_cell_eV": 0.39, "states": [{"charge": 1, "net_spin_μB": 0, "structure_in_HSE06": "One Pb lies on a 6-fold site of Al, with 6 O at 2.02 to 2.17 Å.", "relaxation_energy_eV": {"HSE06": 1.46, "DD-r²SCAN": 1.58, "HISS": 1.61, "r²SCAN": 1.36}, "phonon_energy_meV": {"HSE06": 34, "DD-r²SCAN": 35, "HISS": 36, "r²SCAN": 33}, "Huang_Rhys_factor": {"HSE06": 35.0, "DD-r²SCAN": 37.0, "HISS": 37.0, "r²SCAN": 33.0}}, {"charge": 0, "net_spin_μB": 1, "structure_in_HSE06": "One Pb lies 0.33 Å from a 6-fold site of Al, with 6 O at 2.10 to 2.33 Å.", "relaxation_energy_eV": {"HSE06": 1.58, "DD-r²SCAN": 1.71, "HISS": 1.74, "r²SCAN": 1.5}, "phonon_energy_meV": {"HSE06": 34, "DD-r²SCAN": 35, "HISS": 35, "r²SCAN": 33}, "Huang_Rhys_factor": {"HSE06": 39.0, "DD-r²SCAN": 41.0, "HISS": 42.0, "r²SCAN": 37.0}}], "electron_capture": {"reaction": "Pb_Al(+1) + e⁻ → Pb_Al(0)", "centre": "attractive", "energy_released_eV": {"HSE06": 3.96, "DD-r²SCAN": 4.92, "HISS": 4.56, "r²SCAN": 3.86}, "Marcus's_barrier_eV": {"HSE06": 0.98, "DD-r²SCAN": 1.63, "HISS": 1.25, "r²SCAN": 1.03}, "emitted_light_eV": {"HSE06": 2.37, "DD-r²SCAN": 3.21, "HISS": 2.82, "r²SCAN": 2.36}, "its_width_at_0_K_eV": {"HSE06": 0.69, "DD-r²SCAN": 0.72, "HISS": 0.72, "r²SCAN": 0.68}, "absorbed_light_that_frees_the_carrier_eV": {"HSE06": 5.42, "DD-r²SCAN": 6.5, "HISS": 6.17, "r²SCAN": 5.22}, "doubts_on_the_cross_section": "An attractive centre often captures much faster through its hydrogen-like states.", "direct_multiphonon_cross_section_at_300_K_cm²": {"HSE06": 1.1e-20, "DD-r²SCAN": "under 1e-24", "HISS": 9.6e-23, "r²SCAN": 9.7e-21}, "in_HSE06": {"coupling_eV_per_u½Å": 0.07, "coupling_taken_at": "Pb_Al(0)", "Sommerfeld_factor_at_300_K": 10.0, "coefficient_at_300_K_cm³_per_s": 2.2e-13, "cross_section_cm²": {"150 K": 1.8e-21, "450 K": 1e-19}, "its_activation_energy_near_300_K_eV": 0.12}}, "hole_capture": {"reaction": "Pb_Al(0) + h⁺ → Pb_Al(+1)", "centre": "neutral", "energy_released_eV": {"HSE06": 4.16, "DD-r²SCAN": 5.23, "HISS": 4.88, "r²SCAN": 3.29}, "barrier_on_the_curves_eV": {"DD-r²SCAN": "over 2.5"}, "Marcus's_barrier_eV": {"HSE06": 1.14, "DD-r²SCAN": 1.95, "HISS": 1.54, "r²SCAN": 0.61}, "emitted_light_eV": {"HSE06": 2.7, "DD-r²SCAN": 3.65, "HISS": 3.28, "r²SCAN": 1.93}, "its_width_at_0_K_eV": {"HSE06": 0.64, "DD-r²SCAN": 0.66, "HISS": 0.67, "r²SCAN": 0.62}, "absorbed_light_that_frees_the_carrier_eV": {"HSE06": 5.74, "DD-r²SCAN": 6.94, "HISS": 6.62, "r²SCAN": 4.79}, "direct_multiphonon_cross_section_at_300_K_cm²": {"HSE06": "under 1e-24", "DD-r²SCAN": "under 1e-24", "HISS": "under 1e-24", "r²SCAN": 1.2e-21}, "in_HSE06": {"coupling_eV_per_u½Å": 0.013, "coupling_taken_at": "Pb_Al(+1)", "Sommerfeld_factor_at_300_K": 1.0}}, "agreement_between_methods": {"the_level_lies": {"in the gap's upper half": "HSE06, DD-r²SCAN and HISS", "in the gap's lower half": "r²SCAN"}, "the_lower_barrier_on_the_curves_is": {"the electron's": "HSE06, DD-r²SCAN and HISS", "neither, within 0.05 eV or both too high": "r²SCAN"}, "the_electron's_capture_is": {"inverted": "HSE06, DD-r²SCAN, HISS and r²SCAN"}, "the_hole's_capture_is": {"inverted": "HSE06, DD-r²SCAN, HISS and r²SCAN"}, "range_of_λ_among_the_hybrids_as_percent_of_its_mean": 9}, "atoms_in_HSE06": {"orbital_that_takes_the_carrier": "By Löwdin's projections at x = 0.5 and one k-point, which can make like atoms differ, it has 42% on Pb1 (mostly s), 12% on O3 (mostly p), 12% on O1 (mostly p) and 12% on O2 (mostly p), and 1% on the half of the atoms that is furthest from the defect.", "bonds_and_near_distances_that_change_most_Å_from_+1_to_0": ["O4–Pb1 2.175 → 2.327", "O5–Pb1 2.175 → 2.327", "O6–Pb1 2.175 → 2.327", "O2–Pb1 2.020 → 2.102", "O1–Pb1 2.020 → 2.102", "O3–Pb1 2.020 → 2.102"], "columns": "atom | place at x = 0, in Å from the defect's middle | move to x = 1, in Å | moments at x = 0 and 1, in μB | Bader charges likewise", "nearest_atoms": ["Pb1 | 0.00 0.00 0.00 | 0.00 0.00 0.17 | 0.00 0.32 | 2.27 1.79", "O1 | -0.85 1.68 0.73 | -0.07 0.13 -0.02 | 0.00 0.15 | -1.50 -1.56", "O2 | 1.88 -0.10 0.73 | 0.15 -0.01 -0.02 | 0.00 0.15 | -1.50 -1.56", "O3 | -1.03 -1.58 0.73 | -0.08 -0.12 -0.02 | 0.00 0.15 | -1.50 -1.56", "O4 | 0.81 -1.29 -1.55 | 0.01 -0.01 -0.03 | 0.00 0.04 | -1.58 -1.64", "O5 | -1.53 -0.05 -1.55 | -0.01 0.00 -0.03 | 0.00 0.04 | -1.58 -1.64", "O6 | 0.72 1.35 -1.55 | 0.01 0.01 -0.03 | 0.00 0.04 | -1.58 -1.64"]}, "curves_in_HSE06": {"columns": "x | Q in u½Å | the cell's energy in eV above its own minimum, of Pb_Al(+1) | of Pb_Al(0). Brackets mark a point that the curve leaves out, as one charge's electrons are changing their state there or before it, and a dash one that wasn't obtained.", "points": ["-1.45 | -4.15 | 2.608 | –", "-1.07 | -3.08 | 1.408 | (5.003)", "-0.71 | -2.05 | 0.608 | 3.510", "-0.35 | -1.02 | 0.147 | 2.200", "0.00 | 0.00 | 0.000 | 1.190", "0.25 | 0.72 | 0.071 | 0.663", "0.50 | 1.44 | 0.277 | 0.291", "0.75 | 2.16 | 0.612 | 0.072", "1.00 | 2.87 | 1.065 | 0.000", "1.35 | 3.88 | 1.874 | 0.134", "1.74 | 5.00 | 3.002 | 0.588", "2.16 | 6.20 | 4.396 | 1.384", "2.61 | 7.51 | 6.101 | 2.579"]}, "host_crystal": {"primitive_cell_Å": ["-4.7596 0.0000 0.0000", "2.3798 -4.1219 0.0000", "-2.3798 1.3740 4.3321"], "supercell_matrix": [[-2, -3, -1], [0, 2, -1], [3, 0, -1]], "nearest_image_Å": 12.7, "means_over_directions_in_r²SCAN": {"optical_permittivity": 3.1, "static_permittivity": 10.1, "mean_longitudinal_optical_phonon_meV": 108}, "masses_of_one_band_and_valley_in_HSE06": {"electron": {"density_of_states": 0.38, "harmonic_mean": 0.38}, "hole": {"density_of_states": 2.1, "harmonic_mean": 0.9}}}, "run_times": ["HSE06 relaxation and search for lower electronic states in our DFT code, 3 runs (190 atoms): 18 to 20 s each on one H100.", "HSE06 in our DFT code: both charges' relaxations, the points of both curves, and the searches for lower electronic states (190 atoms): 135 s on one H100.", "HSE06 relaxation of the perfect supercell, and band edges in the primitive cell, in our DFT code (190 atoms): 22 s on one H200.", "HSE06 electron–phonon couplings with the band edges in our DFT code (190 atoms): 110 s on one H100.", "DD-r²SCAN in our DFT code: both charges' relaxations, the points of both curves, and the searches for lower electronic states (190 atoms): 192 s on one H100.", "DD-r²SCAN relaxation of the perfect supercell, and band edges in the primitive cell, in our DFT code (190 atoms): 14 s on one H200.", "HISS in our DFT code: both charges' relaxations, the points of both curves, and the searches for lower electronic states (190 atoms): 188 s on one H100.", "HISS relaxation of the perfect supercell, and band edges in the primitive cell, in our DFT code (190 atoms): 28 s on one H200.", "r²SCAN in our DFT code: both charges' relaxations, the points of both curves, and the searches for lower electronic states (190 atoms): 603 s on 32 vCPUs (AMD EPYC 9755).", "r²SCAN relaxation of the perfect supercell, and band edges in the primitive cell, in our DFT code (190 atoms): 12 s on 32 vCPUs (AMD EPYC)."]}